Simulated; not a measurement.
{"formula": "Fe3TiV2(PO4)6", "space_group": "P1", "property": "Bader charges", "method": {"name": "r²SCAN+U (U = 2.5 eV on Fe, 1.4 eV on Ti and 1 eV on V), with Bader's analysis of the density", "program": "our DFT code", "known_error": "In our tests on over 100 crystals, our DFT code's and VASP's mean charges of an element differed by 0.01 e in the median, and by about 0.3 e at most, in perchlorates, where our DFT code's match a calculation with all the electrons."}, "notes": ["Sites are numbered by element in the order of the structure's list, and are given only where an element's atoms differ by 0.05 e or more.", "A Bader charge is not an oxidation state: in a salt it's usually smaller, and in an alloy it also counts how the atoms share the space.", "Our own script averages the atoms' charges, and gives any maximum of the density on a bond between two like atoms of a non-metal or metalloid to those atoms.", "The remaining notes are on the crystal's structure and ground state.", "In our tests on oxides, the gap in r²SCAN with a U missed measured ones by 0.5 eV on average, and was about as often too wide as too narrow.", "r²SCAN+U can choose the wrong magnetic order, or give one to a crystal that really has none.", "With a U, an order of the d orbitals can distort a crystal far more than it really does."], "caution": "The crystal's structure or ground state is in some doubt; see the notes after the results.", "structure": {"cell": {"a": 8.386, "b": 8.403, "c": 8.433, "alpha": 61.19, "beta": 61.25, "gamma": 61.38}, "sites": [["Fe", "1a", 0, 0, 0], ["Fe", "1a", 0.2122, 0.2094, 0.2077], ["Fe", "1a", 0.7102, 0.7076, 0.7043], ["Ti", "1a", 0.4983, 0.4981, 0.4956], ["V", "1a", 0.3543, 0.353, 0.351], ["V", "1a", 0.8549, 0.853, 0.851], ["P", "1a", 0.105, 0.8094, 0.3991], ["P", "1a", 0.3078, 0.6058, 0.8964], ["P", "1a", 0.4027, 0.1037, 0.8083], ["P", "1a", 0.6077, 0.8997, 0.3046], ["P", "1a", 0.8122, 0.4021, 0.102], ["P", "1a", 0.8996, 0.3055, 0.604], ["O", "1a", 0.0404, 0.8448, 0.2419], ["O", "1a", 0.0979, 0.2879, 0.4496], ["O", "1a", 0.1071, 0.7623, 0.9014], ["O", "1a", 0.1785, 0.9629, 0.3555], ["O", "1a", 0.2459, 0.0363, 0.8452], ["O", "1a", 0.2621, 0.6076, 0.421], ["O", "1a", 0.2912, 0.4504, 0.0939], ["O", "1a", 0.3588, 0.177, 0.9609], ["O", "1a", 0.3611, 0.533, 0.7357], ["O", "1a", 0.4239, 0.2601, 0.6063], ["O", "1a", 0.4516, 0.0969, 0.2871], ["O", "1a", 0.4607, 0.6811, 0.8525], ["O", "1a", 0.5349, 0.7379, 0.3576], ["O", "1a", 0.604, 0.9451, 0.796], ["O", "1a", 0.6094, 0.4243, 0.2572], ["O", "1a", 0.6799, 0.8574, 0.4584], ["O", "1a", 0.7391, 0.3579, 0.5307], ["O", "1a", 0.7662, 0.904, 0.1069], ["O", "1a", 0.8022, 0.6021, 0.9412], ["O", "1a", 0.8493, 0.2453, 0.0357], ["O", "1a", 0.8554, 0.4586, 0.6782], ["O", "1a", 0.9026, 0.1061, 0.7626], ["O", "1a", 0.945, 0.7976, 0.5975], ["O", "1a", 0.9649, 0.3593, 0.1756]], "relaxed_in": "r²SCAN+U (U = 2.5 eV on Fe, 1.4 eV on Ti and 1 eV on V)", "starting_structure": "a calculated one from the Materials Project"}, "values": {"mean_charges_e": {"Fe": 2.05, "Ti": 2.47, "V": 1.87, "P": 3.91, "O": -1.49}, "charges_of_unlike_sites_e": {"V1": 1.7, "V2": 2.04, "O1": -1.49, "O2": -1.52, "O3": -1.49, "O4": -1.51, "O5": -1.49, "O6": -1.49, "O7": -1.52, "O8": -1.51, "O9": -1.44, "O10": -1.49, "O11": -1.52, "O12": -1.49, "O13": -1.44, "O14": -1.48, "O15": -1.5, "O16": -1.49, "O17": -1.44, "O18": -1.5, "O19": -1.48, "O20": -1.49, "O21": -1.49, "O22": -1.49, "O23": -1.5, "O24": -1.51}, "mean_basin_volumes_Å3": {"Fe": 7.5, "Ti": 6.8, "V": 10.2, "P": 2.8, "O": 15.0}}, "ground_state": {"method": "r²SCAN+U", "program": "our DFT code", "energy_above_hull_meV_per_atom": 45, "magnetic_order": "ferrimagnetic", "kind_of_order_is_decided_in_this_method": false}, "notes_on_the_results": {"notes": ["The remaining notes are on the crystal's structure and ground state.", "The crystal's structure is within 0.1 Å of space group R3.", "The crystal's relaxation began in space group R3 with 36 atoms in the primitive cell, and didn't keep that symmetry.", "The magnetic order is undecided, since the lowest states are too close to rank with confidence."]}, "run_times": {"this_property": ["Our DFT code, r²SCAN+U single point with Bader charges (36 atoms, 6×6×6 k-mesh, spin-polarised): 8.8 min on 16 vCPUs (AMD EPYC)."]}}